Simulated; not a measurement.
{"formula": "LaMnNiGe2", "space_group": "I-4m2", "property": "magnetic ground state among collinear orders", "method": {"name": "r²SCAN", "program": "dft", "known_error": "On metals of V to Ni other than oxides and halides in our tests, it told rightly whether a magnet has a net moment or is an antiferromagnet in 82 of 96, made strong magnets' net moments 14% too large on average, and gave moments to 13 of 22 that have no magnetic order. Its competing phases and elements may have used any of our builds. Put on one zero, their energies agreed within 0.13 meV per atom in nine of ten, but about one magnetic run in fifty ended in another state."}, "notes": ["The moments are spins alone, and a site's is that within a sphere whose radius is about 0.4 of its atom's shortest bond.", "The polarisation is averaged over about 0.1 eV.", "Moments that are too large can reverse the polarisation's sign, as they do in iron.", "In our tests r²SCAN made most magnetic metals' net moments too large, a few by over half. A weak moment can be several times too large, and even a large one may not be real."], "caution": "Some of these results are doubtful; see the notes after them.", "values": {"magnetic_order": "ferromagnetic", "kind_of_order_is_decided_in_this_method": true, "net_moment_μB_per_formula_unit": 4.14, "magnetisation_T": 0.52, "site_moments_μB": {"La": 0.04, "Mn": 3.65, "Ni": 0.32, "Ge": -0.05}, "spin_polarisation_at_fermi_level_percent": 12, "list_of_orders": [{"order": "parallel spins", "energy_meV_per_magnetic_atom": 0}, {"order": "spins opposed in none of the Mn–Mn pairs at 4.21 Å and half at 5.99 Å", "energy_meV_per_magnetic_atom": 42}, {"order": "spins opposed in none of the Mn–Mn pairs at 4.21 Å and all at 5.99 Å", "energy_meV_per_magnetic_atom": 67}, {"order": "spins opposed in half of the Mn–Mn pairs at 4.21 Å and half at 5.99 Å", "energy_meV_per_magnetic_atom": 89}, {"order": "spins opposed in all of the Mn–Mn pairs at 4.21 Å and half at 5.99 Å", "energy_meV_per_magnetic_atom": 109}]}, "structure": {"cell": {"a": 4.207, "c": 10.397}, "sites": [["La", "2a", 0, 0, 0], ["Mn", "2c", 0, 0.5, 0.25], ["Ni", "2d", 0, 0.5, 0.75], ["Ge", "4e", 0, 0, 0.3743]], "relaxed_in": "r²SCAN", "starting_structure": "a calculated one from the Alexandria database"}, "ground_state": {"method": "r²SCAN", "program": "dft", "energy_above_hull_meV_per_atom": 19}, "notes_on_the_results": {"notes": ["By their coarse meshes of k-points, the list's energies can be several meV off.", "This is the lowest state found from six collinear starts. The list's distances and energies, per Mn, are from rougher runs with fewer k-points, on the structure relaxed from parallel spins. With the two compared states relaxed and with the full k-points, the best other state of short period (spins opposed in none of the pairs at 4.21 Å and all at 5.99 Å) lies 67 meV per Mn higher. An order that turns over less often, as with two layers up and two down, or unevenly, as with one spin in four, lies closer to parallel spins, at +42 meV per Mn in the rougher runs, but isn't counted as the best other state."]}}